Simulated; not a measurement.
{"material": "amorphous Ga₄₆Zn₃₈Ge₁₆ oxide", "family": "amorphous oxide semiconductors", "design": {"base": "Ga", "second": "Zn", "second_percent": 38, "third": "Ge", "third_percent": 16, "fourth": null, "fourth_percent": 0}, "nominal_atomic_percent": {"Ga": 19.25, "Ge": 6.69, "O": 58.16, "Zn": 15.9}, "method": "One cell of this glass, which learned potentials quenched from the melt and DFT then relaxed. One cell's values scatter about the glass's. Springs kept the hot anions from pairing. So fast a quench leaves more disorder than a real glass has, and the composition may really crystallise or unmix. VASP then calculated the cells in r²SCAN+rVV10 at one k-point, without spin. A cell counts as relaxed if no force is over 0.15 eV/Å. A learned potential proposes how the ions follow a strain or a field, and directions in which it slides are pinned. That can leave one cell's modulus a fifth too high. The moduli are Voigt's averages, an upper bound. Neighbours are counted within 1.32 times the cation's usual distance to its three nearest anions, and their means are over the cations. The mean bond length averages each kind of bond's median. The formation energy is from the elements' crystals and molecules, whose runs had their own cutoff and k-meshes, with no correction. The electrons' responses are plain r²SCAN's. The spectrum is of independent electrons on a finer mesh, with the empty bands raised by HSE06's shift. Tauc's line is fitted where α is 30,000 to 200,000 per cm, and no gap is given where it ends well below the cells' lowest transitions. The index is at 633 nm, from ε∞ in a finite field, with that spectrum's dispersion.", "check_against_measurements": {"summary": "Against measurements on dense films and bulk glasses of oxides and oxynitrides, this method's mean error, and its root-mean-square error in a change, were: density 1% low and 5% (45 cases); Young's modulus 18% low and 21% (29 cases); index 1% high and 3% (34 cases); dielectric constant κ 3% low and 37% (76 cases); Tauc gap 13% low and 23% (31 cases, and 1 with no value). Over amorphous materials of all sorts, they were 1% high and 2% for 50 bond lengths, and 1% high and 13% for 53 coordination numbers. No formation energy or thermal conductivity was compared.", "properties": {"density": {"bar": "met", "least_change_taken_as_resolved": "12%"}, "Young's modulus": {"bar": "missed, with an error in a change of 21% (23% among films), against a bar of 11% and 64% for predicting no change", "least_change_taken_as_resolved": "26%"}, "refractive index": {"bar": "missed, with an error in a change of 4.1% among films, against a bar of 3.5% and 19% for predicting no change", "least_change_taken_as_resolved": "7%"}, "dielectric constant κ": {"bar": "missed, with an error in a change of 37% (45% among films), against a bar of 15% and 90% for predicting no change", "least_change_taken_as_resolved": "57%"}, "mean bond length": {"bar": "missed, with an error in a change of 2.7% among films, against a bar of 2% and 22% for predicting no change", "least_change_taken_as_resolved": "4%"}, "mean coordination number": {"bar": "missed, with an error in a change of 13% (15% among films), against a bar of 10% and 69% for predicting no change", "least_change_taken_as_resolved": "17%"}}}, "atoms_in_the_cell": {"Ga": 20, "Ge": 7, "O": 61, "Zn": 17}, "density_g_per_cm3": 5.147, "youngs_modulus_gpa": 78.529, "mean_coordination": 4.273, "mean_bond_length_angstrom": 1.901, "formation_energy_ev_per_atom": -1.827, "bulk_modulus_gpa": 80.261, "shear_modulus_gpa": 29.369, "failures": [], "structure_from_the_learned_potential": {"cubic_cell_side_angstrom": 10.953, "positions_angstrom": {"Ga": [[9.165, 6.081, 2.974], [4.762, 9.005, 4.971], [5.434, 7.84, 10.509], [3.635, 1.76, 3.317], [10.119, 9.087, 3.968], [7.529, 1.995, 10.341], [5.95, 6.855, 2.754], [1.491, 2.362, 6.259], [7.337, 2.078, 7.055], [5.524, 6.554, 5.971], [7.462, 9.9, 0.567], [4.341, 9.44, 2.016], [4.324, 0.812, 6.302], [2.403, 7.951, 10.919], [1.126, 4.052, 8.746], [6.764, 5.393, 8.577], [1.611, 10.014, 5.704], [3.141, 0.989, 8.998], [9.868, 1.135, 5.037], [10.206, 8.206, 0.79]], "Ge": [[2.598, 5.534, 5.906], [6.607, 0.096, 3.339], [3.995, 4.475, 1.917], [9.693, 6.132, 9.267], [5.918, 10.77, 8.854], [0.785, 9.946, 9.014], [4.147, 3.938, 9.723]], "O": [[9.03, 8.858, 5.438], [2.31, 7.014, 6.814], [1.795, 5.765, 4.332], [7.21, 9.83, 8.038], [4.315, 5.235, 5.778], [3.691, 8.598, 3.506], [0.948, 8.836, 4.46], [4.178, 10.444, 8.547], [10.117, 0.023, 3.566], [1.66, 0.255, 9.856], [2.764, 4.833, 9.222], [3.336, 2.386, 10.174], [1.565, 9.385, 7.507], [8.676, 0.87, 6.368], [7.214, 3.445, 5.858], [1.766, 4.191, 6.646], [0.64, 0.645, 5.8], [10.353, 2.904, 4.812], [5.555, 8.119, 1.417], [8.327, 0.552, 0.238], [1.594, 7.115, 1.372], [5.0, 0.138, 2.54], [2.279, 4.143, 1.777], [4.836, 4.517, 0.334], [9.087, 5.857, 4.797], [4.858, 8.171, 6.615], [7.446, 1.575, 3.593], [4.777, 3.153, 2.755], [3.11, 9.49, 0.707], [10.87, 1.943, 1.532], [10.936, 9.865, 1.098], [7.002, 6.277, 7.001], [2.982, 1.631, 7.265], [6.045, 9.591, 10.339], [9.55, 7.531, 8.096], [0.918, 8.37, 9.808], [5.567, 3.998, 8.698], [2.015, 2.508, 4.316], [5.935, 1.218, 9.915], [10.135, 10.484, 8.703], [9.811, 7.804, 2.622], [6.09, 7.47, 4.45], [6.506, 6.441, 10.106], [8.256, 2.19, 8.638], [3.775, 7.625, 9.726], [8.47, 4.945, 9.093], [7.943, 3.401, 0.477], [5.891, 0.954, 7.261], [7.556, 9.912, 2.396], [0.499, 2.483, 7.935], [0.473, 3.843, 10.583], [4.349, 5.963, 2.674], [6.207, 10.229, 4.882], [8.637, 8.668, 10.834], [4.683, 1.743, 4.816], [2.427, 1.151, 2.043], [7.45, 5.906, 2.205], [10.407, 4.818, 2.35], [10.136, 6.475, 10.946], [0.167, 5.595, 8.407], [3.433, 10.308, 5.57]], "Zn": [[0.911, 4.163, 3.636], [8.596, 7.129, 6.184], [1.662, 10.706, 0.958], [7.698, 10.062, 6.166], [6.162, 2.886, 4.293], [2.096, 7.438, 3.332], [8.909, 4.045, 5.235], [0.803, 5.402, 0.856], [9.805, 3.448, 0.922], [0.788, 1.46, 3.191], [7.013, 5.055, 0.477], [9.692, 0.381, 1.571], [8.723, 9.124, 8.961], [1.697, 2.588, 0.6], [0.672, 7.336, 7.68], [3.468, 8.385, 7.896], [9.939, 1.397, 8.196]]}}, "structure_relaxed_by_dft": {"cubic_cell_side_angstrom": 10.878, "positions_angstrom": {"Ga": [[9.129, 6.048, 2.974], [4.763, 8.885, 4.966], [5.425, 7.751, 10.418], [3.518, 1.939, 3.36], [9.978, 9.091, 3.922], [7.457, 1.917, 10.343], [5.948, 6.832, 2.732], [1.52, 2.334, 6.194], [7.203, 2.131, 7.106], [5.514, 6.442, 5.95], [7.402, 9.689, 0.713], [4.373, 9.407, 1.981], [4.3, 0.752, 6.258], [2.399, 7.889, 10.813], [1.131, 3.987, 8.644], [6.759, 5.285, 8.514], [1.599, 9.95, 5.622], [3.116, 0.946, 8.958], [9.106, 1.397, 4.542], [10.261, 8.08, 0.798]], "Ge": [[2.574, 5.496, 5.807], [6.562, 0.063, 3.356], [3.999, 4.508, 1.842], [9.645, 6.047, 9.185], [5.87, 10.67, 8.838], [0.722, 9.892, 8.966], [4.154, 3.829, 9.639]], "O": [[8.976, 8.868, 5.446], [2.327, 6.995, 6.709], [1.767, 5.752, 4.243], [7.161, 9.746, 8.004], [4.297, 5.141, 5.625], [3.699, 8.56, 3.461], [0.91, 8.816, 4.35], [4.128, 10.301, 8.519], [9.906, 0.072, 3.493], [1.623, 0.25, 9.822], [2.787, 4.751, 9.133], [3.315, 2.319, 10.166], [1.486, 9.349, 7.44], [8.569, 0.992, 6.267], [7.106, 3.49, 5.871], [1.74, 4.179, 6.599], [0.813, 0.713, 5.462], [10.084, 2.952, 4.625], [5.68, 8.126, 1.399], [8.191, 0.472, 0.355], [1.474, 7.126, 1.329], [5.094, 0.176, 2.393], [2.309, 4.126, 1.67], [4.895, 4.425, 0.294], [9.134, 5.916, 4.816], [4.893, 8.053, 6.627], [7.401, 1.589, 3.668], [4.769, 3.25, 2.802], [3.163, 9.413, 0.648], [10.864, 1.944, 1.643], [0.056, 9.783, 1.056], [7.016, 6.168, 6.938], [3.003, 1.636, 7.237], [6.046, 9.496, 10.276], [9.469, 7.477, 8.064], [0.9, 8.288, 9.714], [5.561, 3.877, 8.573], [2.012, 2.719, 4.283], [5.827, 1.21, 9.89], [9.997, 10.421, 8.655], [9.741, 7.764, 2.608], [6.08, 7.403, 4.441], [6.53, 6.364, 10.027], [8.186, 2.118, 8.642], [3.77, 7.487, 9.646], [8.466, 4.807, 8.987], [7.902, 3.33, 0.54], [5.826, 0.931, 7.256], [7.573, 9.759, 2.553], [0.491, 2.413, 7.827], [0.468, 3.762, 10.473], [4.293, 6.066, 2.477], [6.146, 10.193, 4.917], [8.625, 8.549, 10.841], [4.664, 1.682, 4.757], [2.409, 1.072, 2.186], [7.403, 5.79, 2.255], [10.343, 4.804, 2.296], [10.07, 6.356, 10.864], [0.201, 5.558, 8.31], [3.443, 10.133, 5.613]], "Zn": [[0.769, 4.15, 3.631], [8.557, 7.162, 6.192], [1.731, 10.626, 1.005], [7.676, 10.065, 6.185], [6.005, 3.024, 4.363], [2.035, 7.45, 3.291], [8.812, 4.172, 5.351], [0.828, 5.329, 0.81], [9.774, 3.396, 0.909], [0.759, 1.296, 3.435], [7.027, 5.001, 0.489], [9.73, 0.376, 1.451], [8.623, 9.034, 8.988], [1.671, 2.512, 0.64], [0.689, 7.316, 7.61], [3.452, 8.359, 7.831], [9.822, 1.353, 7.934]]}}, "run_times": ["melt and quench on the learned potential PET-MAD-S 1.6 (with VASP's single points, to correct its pressure), 6 runs (103 to 105 atoms): 2,921 to 3,730 s each on 16 vCPUs (AMD EPYC).", "r²SCAN+rVV10 relaxation in VASP, 6 runs (103 to 105 atoms): 684 to 2,176 s each on 16 vCPUs (AMD EPYC, Intel Xeon).", "r²SCAN response to a field in VASP, 4 runs (103 to 105 atoms): 1,875 to 3,191 s each on 16 vCPUs (AMD EPYC, Intel Xeon).", "r²SCAN+rVV10 force constants in VASP, 4 runs (103 to 105 atoms): 1,246 to 1,959 s each on 16 vCPUs (AMD EPYC, Intel Xeon).", "r²SCAN+rVV10 elastic constants in VASP, 6 runs (103 to 105 atoms): 1,833 to 3,417 s each on 16 vCPUs (AMD EPYC, Intel Xeon).", "HSE06 levels in VASP, 4 runs (103 to 105 atoms): 246 to 457 s each on 16 vCPUs (AMD EPYC, Intel Xeon).", "r²SCAN optical spectrum in VASP, 4 runs (103 to 105 atoms): 1,686 to 2,236 s each on 16 vCPUs (AMD EPYC)."]}